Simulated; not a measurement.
{"material": "amorphous Al₀.₉Zr₀.₁O₁.₃₃N₀.₁₅ on SiGe", "family": "amorphous insulators on silicon, germanium and other cubic channels", "design": {"channel": "SiGe", "host": "Al", "guest": "Zr", "share": 0.1, "nitrogen": 0.1}, "what": "one periodic stack of amorphous Al₀.₉Zr₀.₁O₁.₃₃N₀.₁₅ and SiGe(001), with two interfaces", "formula": "Al52Zr6Ge44N10O91Si44", "method": "A stack is periodic, with two abrupt interfaces on SiGe(001), and has no native oxide, interlayer, hydrogen or fixed charge. The insulator has just enough extra anions to take the electrons of the faces' cut bonds. The channel is an unstrained, ordered cell of eight atoms, and not a random alloy. The insulator was melted and quenched between the faces by the learned potential PET-MAD, with every mass set to 25 u, under restraints that keep the channel whole, its back bonds free of anions, the anions apart and the film unpolarised. Then r²SCAN relaxed it for up to about eight steps at one k-point, with the channel's inner planes held, and lined up the two sides by the potentials at their atoms. The insulator's edges are medians over 6 cells of the glass alone, which PET-MAD quenched and r²SCAN relaxed. They are from PBE0 with 1/ε∞ of exact exchange, in one snapshot of PET-MAD's zero-point and 300 K vibrations. The channel's edges are HSE06's at r²SCAN's lattice, with the valence edge raised as spin–orbit coupling raises r²SCAN's. The code is our DFT code, but for the channel's lattice and spin–orbit shift and the glass's ε∞, which are VASP's.", "check_against_measurements": {"summary": "This method failed its check, against internal photoemission from one group on 12 channels and photoemission from seven groups on silicon. Between channels, a change in the insulator's conduction edge over the channel's valence edge was 0.68 eV off (root mean square), where 0.5 was allowed and predicting no change gives 0.70. A change of insulator was 0.69 eV off for electrons, against 0.64, and 0.87 for holes, against 0.92. Without silica, both were about twice as far off as predicting no change. Against internal photoemission, the conduction edges of insulators other than silica lay 0.5 eV too low on silicon, on average, and 0.5 eV too high on germanium. Barriers for holes were 0.7 eV too high on average, and Al₂O₃'s and HfO₂'s on silicon 0.9 to 2.3 eV too high. Nine of the alloy channels weren't compared, SiGe among them. The channel's gap, which the barrier for electrons subtracts, is unchecked, as are the density, the permittivity and the bonds.", "properties": {}}, "caveats": ["The potential feels no long-range field, and it sets where the ions near the interface end up, and so the interface's dipole. Melting eight pairs again in r²SCAN moved their mean barriers by up to 0.7 eV, and the standard errors leave that out.", "A stack has a gap if r²SCAN gives it over 0.3 eV at its one k-point. The others are averaged in, and the mean is unsound if they are the majority.", "By our own rule, a cell is partly crystallised if its cations' strongest Bragg peak is over half a perfect crystal's. Glassy ones have 0.15 to 0.4 of it, and some lie between.", "The hybrid's gaps of these glasses can miss those of real films by about 2 eV either way. Silica's is 9.9 eV against a measured 8.9 (Afanas'ev and Stesmans, 2000)."], "this_stack": {"electron_barrier_ev": 2.758, "hole_barrier_ev": 2.896, "r2scan_gap_at_one_k_point_ev": 0.415}, "mean_of_all_stacks": {"electron_barrier_ev": 2.178, "hole_barrier_ev": 3.475, "percent_with_a_gap": 100.0}, "partly_crystallised": false, "strongest_bragg_peak_of_the_cations": 0.201, "mean_atom_of_the_channel_faces": {"bonds_to_insulator_anions": 1.875, "bonds_to_insulator_cations": 0.062, "bonds_along_the_face": 0.0, "share_with_under_four_bonds": 0.125}, "largest_force_left_ev_angstrom": 0.037, "quench_ps": 14.1, "structure_from_learned_potential": {"lattice_angstrom": [[11.106, 0.0, 0.0], [0.0, 11.106, 0.0], [0.0, 0.0, 32.303]], "sites_fractional": [["Si", 0.0313, 0.0217, 0.4258], ["Ge", 0.2329, 0.2405, 0.4263], ["Si", 0.0108, 0.5512, 0.4382], ["Ge", 0.2469, 0.7399, 0.4351], ["Si", 0.5367, 0.0224, 0.4322], ["Ge", 0.752, 0.2282, 0.4308], ["Si", 0.5237, 0.5155, 0.4302], ["Ge", 0.7311, 0.7303, 0.4262], ["Si", 0.1063, 0.3891, 0.3923], ["Ge", 0.3878, 0.1245, 0.389], ["Si", 0.1331, 0.8744, 0.3873], ["Ge", 0.3826, 0.6256, 0.3888], ["Si", 0.628, 0.3721, 0.3894], ["Ge", 0.8871, 0.1226, 0.3843], ["Si", 0.6204, 0.8781, 0.3864], ["Ge", 0.8826, 0.6291, 0.385], ["Si", 0.005, 0.2561, 0.3444], ["Ge", 0.253, 0.0022, 0.3446], ["Si", 0.0074, 0.7547, 0.3437], ["Ge", 0.2455, 0.5012, 0.3471], ["Si", 0.5062, 0.2524, 0.3449], ["Ge", 0.7498, 0.9998, 0.3438], ["Si", 0.5015, 0.7507, 0.3441], ["Ge", 0.7497, 0.499, 0.3448], ["Si", 0.1223, 0.125, 0.3008], ["Ge", 0.3778, 0.375, 0.3008], ["Si", 0.1223, 0.625, 0.3008], ["Ge", 0.3778, 0.875, 0.3008], ["Si", 0.6223, 0.125, 0.3008], ["Ge", 0.8778, 0.375, 0.3008], ["Si", 0.6223, 0.625, 0.3008], ["Ge", 0.8778, 0.875, 0.3008], ["Si", 0.0027, 0.0, 0.2579], ["Ge", 0.2472, 0.25, 0.2579], ["Si", 0.0027, 0.5, 0.2579], ["Ge", 0.2472, 0.75, 0.2579], ["Si", 0.5027, 0.0, 0.2579], ["Ge", 0.7472, 0.25, 0.2579], ["Si", 0.5027, 0.5, 0.2579], ["Ge", 0.7472, 0.75, 0.2579], ["Si", 0.1223, 0.375, 0.2149], ["Ge", 0.3778, 0.125, 0.2149], ["Si", 0.1223, 0.875, 0.2149], ["Ge", 0.3778, 0.625, 0.2149], ["Si", 0.6223, 0.375, 0.2149], ["Ge", 0.8778, 0.125, 0.2149], ["Si", 0.6223, 0.875, 0.2149], ["Ge", 0.8778, 0.625, 0.2149], ["Si", 0.0027, 0.25, 0.1719], ["Ge", 0.2472, 0.0, 0.1719], ["Si", 0.0027, 0.75, 0.1719], ["Ge", 0.2472, 0.5, 0.1719], ["Si", 0.5027, 0.25, 0.1719], ["Ge", 0.7472, 0.0, 0.1719], ["Si", 0.5027, 0.75, 0.1719], ["Ge", 0.7472, 0.5, 0.1719], ["Si", 0.1223, 0.125, 0.1289], ["Ge", 0.3778, 0.375, 0.1289], ["Si", 0.1223, 0.625, 0.1289], ["Ge", 0.3778, 0.875, 0.1289], ["Si", 0.6223, 0.125, 0.1289], ["Ge", 0.8778, 0.375, 0.1289], ["Si", 0.6223, 0.625, 0.1289], ["Ge", 0.8778, 0.875, 0.1289], ["Si", 0.9964, 0.0086, 0.0845], ["Ge", 0.2428, 0.2524, 0.0857], ["Si", 0.9959, 0.5068, 0.0869], ["Ge", 0.2468, 0.75, 0.0861], ["Si", 0.504, 0.0001, 0.0876], ["Ge", 0.7409, 0.2538, 0.0866], ["Si", 0.5021, 0.5045, 0.0841], ["Ge", 0.742, 0.7543, 0.0837], ["Si", 0.1102, 0.3783, 0.0453], ["Ge", 0.3901, 0.134, 0.047], ["Si", 0.1142, 0.874, 0.0451], ["Ge", 0.3799, 0.6318, 0.041], ["Si", 0.6182, 0.3737, 0.0417], ["Ge", 0.8722, 0.1412, 0.0409], ["Si", 0.6153, 0.8823, 0.0406], ["Ge", 0.8724, 0.6295, 0.0417], ["Si", 0.9711, 0.291, 0.9984], ["Ge", 0.2689, 0.9897, 0.0105], ["Si", 0.0212, 0.7291, 0.001], ["Ge", 0.2309, 0.5103, 0.0035], ["Si", 0.5158, 0.2353, 0.9977], ["Ge", 0.7171, 0.0378, 0.9999], ["Si", 0.4803, 0.7759, 0.9961], ["Ge", 0.7643, 0.4795, 0.9989], ["O", 0.6544, 0.6047, 0.7273], ["Al", 0.0756, 0.8544, 0.9167], ["O", 0.1523, 0.1117, 0.6741], ["Al", 0.1331, 0.7866, 0.6264], ["Al", 0.7608, 0.6509, 0.8461], ["O", 0.8556, 0.141, 0.6358], ["O", 0.4247, 0.2696, 0.8], ["O", 0.2277, 0.4553, 0.7866], ["Al", 0.267, 0.7994, 0.8574], ["N", 0.2909, 0.3309, 0.6459], ["Al", 0.1131, 0.0322, 0.8074], ["O", 0.3654, 0.3128, 0.8822], ["Al", 0.8432, 0.2966, 0.6482], ["Al", 0.4471, 0.8383, 0.5022], ["Al", 0.1719, 0.5541, 0.8265], ["O", 0.4833, 0.4859, 0.9111], ["O", 0.712, 0.8565, 0.7571], ["O", 0.1651, 0.8836, 0.8285], ["O", 0.426, 0.8178, 0.8621], ["O", 0.9633, 0.9574, 0.4632], ["Al", 0.7514, 0.9595, 0.8829], ["Al", 0.0614, 0.9869, 0.666], ["O", 0.1389, 0.4628, 0.5897], ["Al", 0.5062, 0.3797, 0.8645], ["O", 0.596, 0.0028, 0.8909], ["O", 0.732, 0.1735, 0.5616], ["O", 0.4569, 0.4934, 0.7446], ["Al", 0.9798, 0.9473, 0.5156], ["Al", 0.1952, 0.1646, 0.7249], ["N", 0.883, 0.3904, 0.9724], ["Al", 0.7504, 0.7295, 0.725], ["Al", 0.8069, 0.0843, 0.6946], ["O", 0.5096, 0.2646, 0.5979], ["O", 0.7768, 0.9082, 0.6005], ["N", 0.9814, 0.7738, 0.9549], ["O", 0.898, 0.3181, 0.8854], ["O", 0.9125, 0.7233, 0.7233], ["Al", 0.292, 0.1795, 0.8657], ["Al", 0.8635, 0.7669, 0.5837], ["Al", 0.6362, 0.1493, 0.9137], ["Al", 0.8411, 0.4373, 0.917], ["O", 0.0728, 0.9499, 0.6135], ["O", 0.2628, 0.084, 0.5931], ["Al", 0.366, 0.3945, 0.93], ["O", 0.1657, 0.3197, 0.7179], ["Al", 0.6451, 0.297, 0.5789], ["O", 0.9865, 0.9239, 0.7905], ["O", 0.2783, 0.7357, 0.731], ["Al", 0.8581, 0.2155, 0.5278], ["O", 0.9374, 0.8064, 0.5361], ["Zr", 0.1578, 0.4474, 0.6639], ["Zr", 0.399, 0.9722, 0.607], ["Al", 0.6761, 0.8892, 0.6448], ["O", 0.0891, 0.5326, 0.7193], ["Al", 0.4379, 0.1287, 0.7759], ["O", 0.0361, 0.0009, 0.9103], ["Al", 0.2165, 0.1925, 0.6298], ["O", 0.3698, 0.0472, 0.888], ["Zr", 0.1064, 0.7039, 0.7345], ["Al", 0.8248, 0.0627, 0.589], ["O", 0.2412, 0.1182, 0.8206], ["O", 0.1853, 0.7424, 0.5729], ["O", 0.7512, 0.3786, 0.6134], ["O", 0.7788, 0.8195, 0.902], ["O", 0.3808, 0.894, 0.5504], ["Al", 0.9171, 0.8026, 0.6749], ["O", 0.3877, 0.8875, 0.9779], ["O", 0.6346, 0.6061, 0.4432], ["O", 0.5408, 0.7054, 0.9588], ["O", 0.288, 0.8635, 0.6378], ["O", 0.6702, 0.3916, 0.7571], ["O", 0.7883, 0.7682, 0.474], ["O", 0.7993, 0.2529, 0.8105], ["Al", 0.448, 0.276, 0.6462], ["Al", 0.9334, 0.1918, 0.7782], ["O", 0.9551, 0.3599, 0.7697], ["Al", 0.2339, 0.8402, 0.5325], ["Zr", 0.5515, 0.5615, 0.5238], ["O", 0.1263, 0.125, 0.4416], ["O", 0.7893, 0.1075, 0.9045], ["Al", 0.8255, 0.9445, 0.7856], ["O", 0.9123, 0.356, 0.5535], ["Al", 0.4707, 0.6607, 0.8397], ["N", 0.4902, 0.4953, 0.8242], ["O", 0.4869, 0.8878, 0.7177], ["N", 0.2202, 0.6269, 0.6484], ["O", 0.8238, 0.2557, 0.478], ["O", 0.2337, 0.8349, 0.911], ["O", 0.0218, 0.7595, 0.8768], ["Al", 0.8663, 0.6788, 0.5088], ["O", 0.0892, 0.8321, 0.683], ["O", 0.2369, 0.0464, 0.9585], ["O", 0.9129, 0.9655, 0.683], ["O", 0.0943, 0.4448, 0.8532], ["O", 0.1321, 0.6355, 0.0013], ["O", 0.6641, 0.4165, 0.5424], ["O", 0.2478, 0.4711, 0.9518], ["Al", 0.4811, 0.9677, 0.8545], ["O", 0.4212, 0.3, 0.9685], ["N", 0.6123, 0.1406, 0.9721], ["O", 0.845, 0.7643, 0.8212], ["O", 0.0504, 0.2027, 0.9716], ["Al", 0.5883, 0.5984, 0.9225], ["N", 0.298, 0.7796, 0.4855], ["O", 0.0927, 0.2115, 0.5945], ["O", 0.6365, 0.1217, 0.4446], ["O", 0.6147, 0.6556, 0.872], ["O", 0.1563, 0.2182, 0.8945], ["Al", 0.1019, 0.4113, 0.755], ["O", 0.1337, 0.6256, 0.4439], ["Al", 0.549, 0.8631, 0.77], ["O", 0.1354, 0.9609, 0.5304], ["O", 0.4756, 0.6209, 0.6666], ["O", 0.8378, 0.0817, 0.7512], ["Al", 0.1016, 0.0601, 0.5733], ["O", 0.4405, 0.1077, 0.6547], ["O", 0.3348, 0.1034, 0.7349], ["Al", 0.5126, 0.0416, 0.6988], ["Al", 0.1078, 0.1175, 0.9329], ["Al", 0.7973, 0.4687, 0.5677], ["Al", 0.538, 0.5171, 0.6993], ["O", 0.5489, 0.3615, 0.6809], ["Al", 0.8968, 0.7222, 0.91], ["Al", 0.0305, 0.3523, 0.5893], ["O", 0.2907, 0.6466, 0.8449], ["Zr", 0.2667, 0.5855, 0.5893], ["Al", 0.7992, 0.3962, 0.7886], ["N", 0.5007, 0.9924, 0.8008], ["O", 0.0786, 0.1261, 0.76], ["Al", 0.8398, 0.1734, 0.856], ["O", 0.7465, 0.5355, 0.8084], ["N", 0.9396, 0.078, 0.5477], ["O", 0.7544, 0.7782, 0.6719], ["O", 0.9383, 0.5589, 0.4814], ["O", 0.9844, 0.3748, 0.6431], ["O", 0.8511, 0.5801, 0.8893], ["Al", 0.6368, 0.2845, 0.7201], ["O", 0.4288, 0.5535, 0.5664], ["O", 0.7785, 0.2515, 0.6963], ["O", 0.5527, 0.7326, 0.5153], ["O", 0.6679, 0.0188, 0.6773], ["O", 0.5377, 0.7122, 0.7918], ["Zr", 0.3823, 0.7607, 0.6812], ["O", 0.7957, 0.0161, 0.8342], ["O", 0.0813, 0.6651, 0.7971], ["O", 0.4706, 0.4786, 0.4752], ["O", 0.6136, 0.279, 0.8849], ["Al", 0.5941, 0.5428, 0.7782], ["Al", 0.3301, 0.9482, 0.9282], ["Al", 0.3883, 0.4181, 0.7866], ["N", 0.8003, 0.6281, 0.5594], ["Al", 0.0478, 0.3021, 0.8648], ["O", 0.5254, 0.8659, 0.6339], ["O", 0.5587, 0.1549, 0.7345], ["O", 0.4894, 0.9608, 0.4733], ["Al", 0.0066, 0.7934, 0.8231], ["O", 0.9651, 0.7434, 0.6256], ["O", 0.7089, 0.5127, 0.946], ["O", 0.997, 0.167, 0.8328]]}, "structure_after_r2scan": {"lattice_angstrom": [[11.106, 0.0, 0.0], [0.0, 11.106, 0.0], [0.0, 0.0, 32.303]], "sites_fractional": [["Si", 0.022, 0.0117, 0.4252], ["Ge", 0.2142, 0.2223, 0.4154], ["Si", 0.0037, 0.5496, 0.4367], ["Ge", 0.2408, 0.7341, 0.4341], ["Si", 0.5305, 0.0133, 0.4315], ["Ge", 0.7427, 0.2225, 0.4306], ["Si", 0.5248, 0.5148, 0.4296], ["Ge", 0.7299, 0.733, 0.4244], ["Si", 0.0997, 0.3875, 0.3914], ["Ge", 0.3873, 0.1194, 0.3879], ["Si", 0.1286, 0.8683, 0.3874], ["Ge", 0.3801, 0.6232, 0.3892], ["Si", 0.6249, 0.3681, 0.3899], ["Ge", 0.8807, 0.1198, 0.3848], ["Si", 0.6173, 0.8755, 0.3853], ["Ge", 0.8795, 0.6306, 0.3839], ["Si", 0.0003, 0.2507, 0.3439], ["Ge", 0.2477, 0.9975, 0.3442], ["Si", 0.0056, 0.7527, 0.3426], ["Ge", 0.244, 0.4991, 0.3466], ["Si", 0.5044, 0.2508, 0.3443], ["Ge", 0.7467, 0.9973, 0.343], ["Si", 0.4982, 0.7477, 0.3437], ["Ge", 0.7472, 0.4959, 0.3448], ["Si", 0.1223, 0.125, 0.3008], ["Ge", 0.3778, 0.375, 0.3008], ["Si", 0.1223, 0.625, 0.3008], ["Ge", 0.3778, 0.875, 0.3008], ["Si", 0.6223, 0.125, 0.3008], ["Ge", 0.8778, 0.375, 0.3008], ["Si", 0.6223, 0.625, 0.3008], ["Ge", 0.8778, 0.875, 0.3008], ["Si", 0.0027, 0.0, 0.2579], ["Ge", 0.2472, 0.25, 0.2579], ["Si", 0.0027, 0.5, 0.2579], ["Ge", 0.2472, 0.75, 0.2579], ["Si", 0.5027, 0.0, 0.2579], ["Ge", 0.7472, 0.25, 0.2579], ["Si", 0.5027, 0.5, 0.2579], ["Ge", 0.7472, 0.75, 0.2579], ["Si", 0.1223, 0.375, 0.2149], ["Ge", 0.3778, 0.125, 0.2149], ["Si", 0.1223, 0.875, 0.2149], ["Ge", 0.3778, 0.625, 0.2149], ["Si", 0.6223, 0.375, 0.2149], ["Ge", 0.8778, 0.125, 0.2149], ["Si", 0.6223, 0.875, 0.2149], ["Ge", 0.8778, 0.625, 0.2149], ["Si", 0.0027, 0.25, 0.1719], ["Ge", 0.2472, 0.0, 0.1719], ["Si", 0.0027, 0.75, 0.1719], ["Ge", 0.2472, 0.5, 0.1719], ["Si", 0.5027, 0.25, 0.1719], ["Ge", 0.7472, 0.0, 0.1719], ["Si", 0.5027, 0.75, 0.1719], ["Ge", 0.7472, 0.5, 0.1719], ["Si", 0.1223, 0.125, 0.1289], ["Ge", 0.3778, 0.375, 0.1289], ["Si", 0.1223, 0.625, 0.1289], ["Ge", 0.3778, 0.875, 0.1289], ["Si", 0.6223, 0.125, 0.1289], ["Ge", 0.8778, 0.375, 0.1289], ["Si", 0.6223, 0.625, 0.1289], ["Ge", 0.8778, 0.875, 0.1289], ["Si", 0.0, 0.0052, 0.0846], ["Ge", 0.2437, 0.251, 0.0859], ["Si", 0.9969, 0.5046, 0.0866], ["Ge", 0.2485, 0.7485, 0.0857], ["Si", 0.5035, 0.9994, 0.0877], ["Ge", 0.7436, 0.2505, 0.0857], ["Si", 0.5035, 0.5031, 0.0842], ["Ge", 0.7448, 0.7512, 0.0843], ["Si", 0.1133, 0.3769, 0.0448], ["Ge", 0.3884, 0.1308, 0.0464], ["Si", 0.1164, 0.8714, 0.0437], ["Ge", 0.3805, 0.629, 0.0399], ["Si", 0.6205, 0.3721, 0.0414], ["Ge", 0.8832, 0.1386, 0.0394], ["Si", 0.6157, 0.8764, 0.041], ["Ge", 0.8744, 0.6277, 0.041], ["Si", 0.9816, 0.2892, 0.996], ["Ge", 0.2709, 0.9867, 0.0088], ["Si", 0.022, 0.7277, 0.0003], ["Ge", 0.2286, 0.5098, 0.0026], ["Si", 0.5166, 0.2322, 0.9989], ["Ge", 0.7125, 0.043, 0.0065], ["Si", 0.4812, 0.7735, 0.9955], ["Ge", 0.7691, 0.4742, 0.9987], ["O", 0.6405, 0.5834, 0.7277], ["Al", 0.07, 0.8504, 0.9166], ["O", 0.1333, 0.0952, 0.673], ["Al", 0.1145, 0.7716, 0.6253], ["Al", 0.759, 0.6344, 0.8456], ["O", 0.8359, 0.1256, 0.6354], ["O", 0.3949, 0.2445, 0.8072], ["O", 0.2203, 0.4386, 0.787], ["Al", 0.2634, 0.786, 0.8582], ["N", 0.2738, 0.3147, 0.6448], ["Al", 0.1069, 0.0128, 0.8061], ["O", 0.37, 0.3022, 0.8848], ["Al", 0.8239, 0.2789, 0.6497], ["Al", 0.4352, 0.8308, 0.5022], ["Al", 0.1662, 0.5412, 0.8261], ["O", 0.482, 0.4804, 0.914], ["O", 0.7, 0.8363, 0.7579], ["O", 0.1592, 0.8666, 0.8286], ["O", 0.4232, 0.8014, 0.8645], ["O", 0.9536, 0.9503, 0.4628], ["Al", 0.7471, 0.9456, 0.8838], ["Al", 0.041, 0.9704, 0.6654], ["O", 0.1171, 0.4459, 0.5885], ["Al", 0.5093, 0.3739, 0.8697], ["O", 0.5928, 0.9931, 0.8912], ["O", 0.7115, 0.1575, 0.5617], ["O", 0.4472, 0.4657, 0.7471], ["Al", 0.9608, 0.9326, 0.5155], ["Al", 0.181, 0.146, 0.7232], ["N", 0.8864, 0.3854, 0.9716], ["Al", 0.7353, 0.7092, 0.7254], ["Al", 0.7866, 0.0645, 0.6967], ["O", 0.4911, 0.2462, 0.5986], ["O", 0.7541, 0.8927, 0.6013], ["N", 0.974, 0.7726, 0.955], ["O", 0.8975, 0.3027, 0.8853], ["O", 0.8969, 0.703, 0.7222], ["Al", 0.3026, 0.1773, 0.8571], ["Al", 0.8396, 0.7516, 0.5837], ["Al", 0.6369, 0.1393, 0.9149], ["Al", 0.8421, 0.4252, 0.9164], ["O", 0.0536, 0.9333, 0.6129], ["O", 0.2442, 0.0664, 0.5927], ["Al", 0.3632, 0.3859, 0.9314], ["O", 0.1572, 0.3022, 0.718], ["Al", 0.6264, 0.2813, 0.5801], ["O", 0.9819, 0.9033, 0.7886], ["O", 0.2601, 0.7207, 0.7287], ["Al", 0.8384, 0.2003, 0.5286], ["O", 0.9181, 0.7925, 0.537], ["Zr", 0.1427, 0.4315, 0.6632], ["Zr", 0.3822, 0.9585, 0.608], ["Al", 0.6551, 0.875, 0.6472], ["O", 0.0796, 0.5164, 0.7195], ["Al", 0.3985, 0.0998, 0.7807], ["O", 0.0365, 0.9983, 0.9105], ["Al", 0.1986, 0.1764, 0.6289], ["O", 0.367, 0.0379, 0.8847], ["Zr", 0.0894, 0.6894, 0.7343], ["Al", 0.8045, 0.0464, 0.5894], ["O", 0.2456, 0.0889, 0.8152], ["O", 0.1677, 0.7307, 0.5714], ["O", 0.7334, 0.3628, 0.6146], ["O", 0.7715, 0.8043, 0.9021], ["O", 0.3675, 0.8852, 0.55], ["Al", 0.8981, 0.7849, 0.6742], ["O", 0.3882, 0.8831, 0.9764], ["O", 0.6377, 0.6046, 0.4376], ["O", 0.5426, 0.7033, 0.9582], ["O", 0.2702, 0.8469, 0.6372], ["O", 0.6608, 0.3712, 0.7589], ["O", 0.7814, 0.7648, 0.4735], ["O", 0.7949, 0.2342, 0.8115], ["Al", 0.4311, 0.2592, 0.6472], ["Al", 0.9239, 0.1715, 0.778], ["O", 0.9468, 0.3407, 0.7688], ["Al", 0.2205, 0.8312, 0.5321], ["Zr", 0.5437, 0.557, 0.5274], ["O", 0.1218, 0.1145, 0.4403], ["O", 0.7879, 0.0924, 0.9051], ["Al", 0.8181, 0.9197, 0.7867], ["O", 0.8927, 0.3409, 0.554], ["Al", 0.4658, 0.643, 0.8408], ["N", 0.4855, 0.4758, 0.826], ["O", 0.4702, 0.8687, 0.7182], ["N", 0.2021, 0.6107, 0.6457], ["O", 0.8122, 0.2449, 0.4784], ["O", 0.2285, 0.8287, 0.9109], ["O", 0.0152, 0.7524, 0.8774], ["Al", 0.85, 0.6675, 0.5082], ["O", 0.07, 0.8153, 0.6816], ["O", 0.2411, 0.0437, 0.9568], ["O", 0.8923, 0.948, 0.6822], ["O", 0.0857, 0.4336, 0.8523], ["O", 0.1326, 0.6351, 0.996], ["O", 0.6451, 0.4002, 0.5437], ["O", 0.2431, 0.4624, 0.9514], ["Al", 0.4784, 0.9513, 0.8549], ["O", 0.4212, 0.2938, 0.9695], ["N", 0.6148, 0.1362, 0.9735], ["O", 0.8403, 0.7497, 0.8202], ["O", 0.0612, 0.2095, 0.9662], ["Al", 0.5897, 0.5926, 0.9234], ["N", 0.2868, 0.7727, 0.485], ["O", 0.0748, 0.1954, 0.5938], ["O", 0.628, 0.1144, 0.4435], ["O", 0.6131, 0.6391, 0.8715], ["O", 0.1625, 0.2062, 0.8872], ["Al", 0.094, 0.3947, 0.7549], ["O", 0.1319, 0.6141, 0.4417], ["Al", 0.5361, 0.8432, 0.77], ["O", 0.1172, 0.948, 0.5297], ["O", 0.458, 0.6003, 0.6683], ["O", 0.827, 0.0602, 0.7521], ["Al", 0.0818, 0.0441, 0.5732], ["O", 0.4216, 0.0914, 0.6557], ["O", 0.3197, 0.0776, 0.7328], ["Al", 0.4831, 0.0296, 0.7032], ["Al", 0.1166, 0.1158, 0.9292], ["Al", 0.7781, 0.4531, 0.5686], ["Al", 0.5214, 0.4971, 0.7008], ["O", 0.5332, 0.3427, 0.6819], ["Al", 0.8926, 0.7115, 0.9108], ["Al", 0.0098, 0.3348, 0.5901], ["O", 0.2854, 0.6327, 0.845], ["Zr", 0.2436, 0.5702, 0.5867], ["Al", 0.7923, 0.3768, 0.789], ["N", 0.4857, 0.9706, 0.8006], ["O", 0.0685, 0.1067, 0.7592], ["Al", 0.8398, 0.1559, 0.8567], ["O", 0.742, 0.5181, 0.8083], ["N", 0.9194, 0.0621, 0.5478], ["O", 0.7346, 0.7609, 0.6725], ["O", 0.9312, 0.5555, 0.4799], ["O", 0.9665, 0.3562, 0.644], ["O", 0.8521, 0.5679, 0.8886], ["Al", 0.6186, 0.2653, 0.7223], ["O", 0.4105, 0.5473, 0.5657], ["O", 0.7599, 0.2309, 0.6977], ["O", 0.5429, 0.7256, 0.5139], ["O", 0.6455, 0.0031, 0.6799], ["O", 0.5262, 0.6923, 0.7919], ["Zr", 0.3682, 0.7443, 0.68], ["O", 0.7947, 0.9974, 0.835], ["O", 0.0744, 0.6494, 0.7971], ["O", 0.476, 0.4794, 0.4752], ["O", 0.6192, 0.2732, 0.888], ["Al", 0.5861, 0.5209, 0.7793], ["Al", 0.3284, 0.9421, 0.9262], ["Al", 0.3795, 0.3975, 0.7905], ["N", 0.7754, 0.613, 0.5573], ["Al", 0.0447, 0.289, 0.863], ["O", 0.5062, 0.847, 0.6341], ["O", 0.5338, 0.1429, 0.7377], ["O", 0.4785, 0.9507, 0.4715], ["Al", 0.0032, 0.7781, 0.8234], ["O", 0.9438, 0.7261, 0.6246], ["O", 0.7113, 0.5073, 0.9461], ["O", 0.9949, 0.1493, 0.8318]]}, "definitions": "The barrier for holes is the channel's valence edge less the insulator's, and that for electrons is the insulator's conduction edge less the channel's. By our own rule, the glass's valence edge passes over one filled level for every 20 anions, which in oxides usually puts it 0.2 to 0.7 eV under the highest, and with nitrogen can put it further. Its conduction edge passes over up to as many empty levels that are spread over fewer than ten atoms.", "run_times": ["r²SCAN and HSE06 on the channel's crystal in our DFT code (8 atoms): 40 s on 16 vCPUs (AMD EPYC).", "melt, quench and vibrations of the glass with PET-MAD, 6 runs (124 atoms): 1,903 to 2,320 s each on 4 vCPUs (AMD EPYC).", "r²SCAN relaxation of the glass in our DFT code, 6 runs (124 atoms): 121 to 415 s each on 16 vCPUs (AMD EPYC, Intel Xeon).", "levels of the glass in our DFT code, once with HSE06 and twice with dielectric-dependent PBE0, 6 runs (124 atoms): 159 to 319 s each on 16 vCPUs (AMD EPYC, Intel Xeon).", "melt and quench of the insulator on the channel with PET-MAD, 10 runs (247 atoms): 675 to 2,429 s each on 16 vCPUs (AMD EPYC, Intel Xeon).", "r²SCAN relaxation of the stack in our DFT code, 10 runs (247 atoms): 156 to 357 s each on 16 vCPUs (AMD EPYC, Intel Xeon)."]}